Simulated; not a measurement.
{"material": "amorphous Hf₅₀Al₂₆Zr₁₅La₉ oxynitride with 31% N", "nominal_atomic_percent": {"Al": 10.08, "Hf": 19.38, "La": 3.49, "N": 18.98, "O": 42.26, "Zr": 5.81}, "how_its_cells_were_made": "The learned potential PET-MAD-S 1.6 cooled 6 melts of about 102 atoms (starting temperature 4100 to 4500 K) at 90 to 280 K/ps, with its pressure corrected to DFT's, to 45% of their starting temperature, and then to 300 K in a few ps. VASP, in r²SCAN+rVV10 without spin, then relaxed each glass's atoms and volume at 0 K. Springs kept the hot anions from pairing. So fast a quench leaves more disorder than a real glass has, and the composition may really crystallise or unmix.", "cell": "Number 2 of 6. One cell's values scatter about the glass's.", "atoms_in_the_cell": {"Al": 10, "Hf": 20, "La": 4, "N": 20, "O": 43, "Zr": 6}, "structure": {"method": "A learned potential's quench, last relaxed in r²SCAN+rVV10 by our DFT code.", "cubic_cell_side_angstrom": 10.885, "positions_angstrom": {"Al": [[9.24, 3.02, 2.68], [4.67, 8.87, 10.71], [7.29, 8.74, 10.84], [7.37, 2.2, 4.87], [2.17, 9.85, 9.39], [6.52, 2.53, 7.75], [0.43, 6.42, 1.78], [1.61, 10.29, 6.31], [10.29, 5.65, 4.41], [4.28, 3.75, 8.84]], "Hf": [[1.93, 4.44, 6.43], [0.98, 7.16, 7.85], [3.0, 6.29, 10.53], [5.47, 10.69, 8.54], [4.09, 1.91, 5.57], [5.72, 9.85, 5.55], [5.07, 7.22, 2.29], [6.23, 5.74, 9.76], [1.82, 1.98, 8.6], [9.14, 5.43, 7.35], [7.35, 7.99, 7.76], [4.2, 7.56, 7.58], [9.46, 2.24, 7.38], [0.42, 1.47, 0.85], [10.29, 9.17, 2.51], [8.33, 5.77, 1.48], [8.02, 7.54, 4.18], [10.06, 7.96, 10.31], [3.58, 1.14, 0.47], [2.41, 9.15, 2.15]], "La": [[0.6, 1.77, 4.56], [6.24, 10.86, 2.49], [5.73, 3.7, 2.33], [5.99, 5.2, 5.7]], "N": [[7.77, 1.62, 8.73], [6.08, 3.73, 9.05], [7.29, 5.96, 7.85], [0.42, 6.0, 6.03], [2.38, 3.46, 4.71], [5.7, 8.03, 9.22], [5.57, 3.1, 4.83], [1.63, 5.27, 0.83], [5.93, 8.75, 1.2], [7.58, 2.5, 3.06], [5.19, 1.36, 7.27], [9.64, 6.91, 2.94], [3.3, 8.0, 0.74], [3.96, 10.41, 9.95], [1.65, 5.5, 8.83], [10.05, 6.69, 8.64], [0.56, 2.83, 7.14], [6.83, 6.15, 2.96], [3.35, 6.18, 6.22], [9.29, 3.95, 8.85]], "O": [[1.87, 0.02, 7.95], [6.83, 10.44, 10.2], [7.04, 10.02, 7.25], [2.44, 0.65, 5.45], [3.39, 2.64, 9.88], [10.25, 4.01, 3.77], [8.83, 9.49, 3.8], [0.56, 8.94, 9.3], [8.6, 8.32, 6.1], [1.63, 0.47, 10.39], [7.65, 3.23, 6.51], [3.94, 5.27, 2.94], [0.6, 8.07, 1.13], [4.86, 5.91, 0.53], [0.05, 10.44, 5.5], [10.11, 6.15, 0.41], [5.34, 1.74, 1.08], [4.29, 5.6, 8.9], [8.6, 5.79, 5.27], [5.87, 7.69, 6.29], [9.41, 1.35, 10.84], [9.34, 3.87, 1.11], [4.74, 0.27, 4.45], [9.21, 1.65, 5.47], [1.88, 8.54, 6.4], [6.26, 8.73, 3.94], [9.73, 0.24, 7.74], [1.03, 8.65, 3.66], [8.5, 8.83, 9.26], [7.74, 6.97, 10.85], [0.66, 2.78, 10.07], [3.28, 3.23, 7.44], [2.16, 2.37, 1.68], [2.76, 8.01, 8.94], [8.99, 9.26, 0.77], [7.06, 4.54, 0.41], [0.77, 10.54, 1.86], [7.2, 0.34, 4.99], [4.37, 9.58, 7.12], [10.3, 1.65, 2.55], [3.66, 10.66, 1.95], [1.14, 5.95, 3.4], [3.57, 8.03, 3.52]], "Zr": [[8.97, 10.36, 5.81], [2.29, 4.28, 2.74], [8.11, 3.07, 10.24], [0.18, 4.77, 9.99], [2.14, 7.22, 4.82], [8.7, 0.03, 9.51]]}}, "density": {"method": "The volume that VASP's r²SCAN+rVV10 gave after the learned potential's quench.", "known_error": "It was 4% from the measured density (root mean square) in 45 oxide glasses and dense films.", "g_per_cm3": 7.61}, "thermal_conductivity": {"method": "Calculated by the harmonic theory of Allen and Feldman, in r²SCAN+rVV10 without spin, by our plane-wave PAW DFT code. That relaxed the cell's atoms again at its volume, to 0.003 eV/Å, and found its force constants by perturbation theory, at 500 eV and Γ. They were interpolated to 4×4×4 wavevectors, with the long-ranged forces of the Born charges. A mode's diffusivity sums its couplings to the others by the heat flux, and we gave that sum's delta function a Gaussian's standard deviation of 1.2 meV, which is four spacings of the lower half of the modes. The modes have Bose–Einstein statistics, and the structure is frozen at every temperature. Anharmonicity, the long free paths of sound waves, any electrons' heat and a film's interfaces are left out.", "known_error": "It usually reads low, and it failed its check on films. For about 55 bulk oxide glasses at room temperature, it gave a median 0.8 of the measured value, and 0.65 to 1.1 for eight in ten. About a quarter of those were measured as diffusivities, which we multiplied by our own heat capacities. For 19 oxide and nitride films the median was 0.8 too, but that range was 0.5 to 1.6, and it predicted the changes between one laboratory's films no better than assuming none. In–Zn and In–Ga–Zn oxides read 0.45 to 0.75, and no oxide of Hf or Zr could be checked. Other temperatures are nearly unchecked, and the cold values can be much lower still, as Si₃N₄'s was at 100 K.", "at_300_k_w_per_m_k": 0.812, "along_x_y_and_z_at_300_k_w_per_m_k": [0.865, 0.801, 0.77], "by_temperature_w_per_m_k": {"100 K": 0.385, "150 K": 0.54, "200 K": 0.66, "250 K": 0.748, "300 K": 0.812, "400 K": 0.893, "500 K": 0.939, "600 K": 0.966}}, "dielectric_response": {"method": "Perturbation theory in r²SCAN+rVV10 by our DFT code, on a shifted 2×2×2 mesh, with the ions' part from the harmonic modes at Γ. One soft mode can dominate that part in a cell.", "known_error": "These weren't themselves checked against measurements. In 356 oxide cells both constants were a median 2% above those of a method in VASP, whose static constant erred by about 25% against measured oxides. That one was 1.6 to 1.8 times too high for five of nine films with much La or Zr, and only 0.4 to 0.6 of the four highest measured constants, those of Nb₂O₅, SrTa₂O₆, LaLuO₃ and a bismuth borate.", "electronic_dielectric_constant": 5.11, "static_dielectric_constant": 25.5, "mean_born_charges_e": {"Al": 2.94, "Hf": 4.74, "La": 4.18, "N": -3.08, "O": -2.53, "Zr": 4.9}}, "notes_on_the_results": {"remarks": ["1 of the 6 melts showed Bragg peaks at first, and ended amorphous only when cooled again, faster."]}, "run_times": ["r²SCAN+rVV10 relaxation, perturbation theory with a field and Allen–Feldman sums in our DFT code (103 atoms): 779 s on 16 vCPUs (AMD EPYC)."]}